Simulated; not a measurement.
{"material": "amorphous Si₅₂N₃₈O₁₀ at 2.454 g/cm³", "nominal_atomic_percent": {"N": 38.0, "O": 10.0, "Si": 52.0}, "how_its_cells_were_made": "Learned potentials (NEPs) cooled 6 melts of about 100 atoms (starting temperature 3700 to 4300 K) at 6.6 to 28 K/ps, at the stated density. Of several coolings of each, the amorphous one of lowest energy was annealed by the learned potential PET-MAD. The amorphous ones were 5 from NEP89 and 1 from the NEP fitted to PBEsol. VASP, in r²SCAN+rVV10 without spin, then relaxed each glass's atoms at 0 K. Springs hindered gas molecules from forming while it was hot. The density is an input. So fast a quench leaves far more dangling bonds than a real film has, and the composition may really crystallise or unmix.", "cell": "Number 2 of 6. One cell's values scatter about the glass's.", "atoms_in_the_cell": {"N": 38, "O": 10, "Si": 52}, "structure": {"method": "A learned potential's quench, last relaxed in r²SCAN+rVV10 by our DFT code.", "cubic_cell_side_angstrom": 11.336, "positions_angstrom": {"N": [[1.2, 0.01, 10.09], [8.43, 1.46, 1.68], [8.53, 9.31, 8.52], [4.51, 2.86, 0.67], [3.33, 4.45, 9.1], [5.89, 8.24, 9.52], [2.49, 2.35, 4.87], [1.03, 6.88, 6.89], [9.05, 3.16, 5.42], [11.29, 1.92, 6.15], [2.37, 5.55, 0.15], [11.05, 1.45, 0.58], [10.74, 4.39, 7.3], [0.26, 3.94, 4.24], [10.77, 2.0, 9.1], [9.74, 6.74, 8.22], [8.84, 3.01, 10.86], [2.12, 3.37, 2.11], [1.53, 9.29, 8.22], [4.65, 0.51, 5.43], [8.09, 4.35, 7.98], [3.76, 9.96, 9.78], [5.87, 3.64, 9.43], [6.12, 10.91, 8.56], [1.93, 2.66, 10.69], [8.43, 0.23, 10.21], [0.72, 5.74, 9.38], [6.45, 1.41, 10.76], [10.4, 6.61, 4.89], [10.77, 9.06, 6.48], [1.78, 2.47, 7.75], [4.08, 1.57, 9.32], [3.09, 7.23, 9.09], [1.86, 11.24, 6.28], [4.49, 2.2, 3.07], [2.8, 5.11, 4.32], [11.3, 4.16, 0.08], [2.54, 0.67, 1.27]], "O": [[1.09, 8.24, 4.3], [9.79, 9.36, 11.16], [0.49, 6.2, 2.69], [9.05, 8.29, 2.17], [4.04, 7.72, 0.12], [0.26, 8.67, 1.73], [10.41, 1.6, 3.48], [2.57, 7.59, 2.16], [10.09, 10.72, 2.1], [7.8, 7.1, 4.17]], "Si": [[5.8, 3.42, 6.04], [1.09, 7.71, 2.74], [11.29, 5.93, 7.9], [8.04, 1.54, 0.01], [8.74, 6.71, 5.5], [1.43, 1.11, 0.14], [6.93, 3.04, 8.18], [10.56, 2.71, 10.77], [3.57, 10.77, 6.39], [8.49, 5.72, 9.07], [8.16, 6.97, 2.54], [5.05, 5.61, 2.4], [7.52, 2.5, 4.83], [6.35, 0.08, 5.36], [2.75, 2.75, 9.15], [9.4, 10.24, 9.82], [10.83, 5.37, 3.69], [11.11, 0.26, 9.02], [2.33, 7.82, 7.61], [0.2, 7.72, 5.57], [1.64, 1.63, 6.18], [0.56, 10.33, 7.15], [7.71, 2.85, 2.54], [9.05, 4.83, 2.31], [4.98, 5.01, 8.88], [10.59, 2.63, 4.76], [2.13, 10.13, 9.52], [1.64, 3.96, 0.55], [7.11, 0.82, 9.25], [0.05, 2.82, 7.67], [9.1, 4.5, 6.57], [10.08, 1.0, 1.98], [3.3, 2.06, 1.76], [11.05, 5.84, 10.91], [5.42, 5.72, 6.51], [6.75, 6.18, 0.85], [2.38, 5.75, 9.74], [4.2, 2.1, 4.76], [4.22, 8.29, 9.96], [4.06, 6.11, 4.6], [9.36, 8.26, 7.34], [1.96, 3.76, 3.85], [5.15, 2.43, 10.49], [6.04, 8.06, 6.53], [4.4, 11.29, 8.67], [3.85, 8.43, 5.89], [6.42, 6.62, 9.92], [8.58, 4.69, 0.01], [6.76, 9.27, 8.4], [5.44, 3.31, 2.09], [10.12, 9.26, 1.43], [3.37, 6.6, 1.14]]}}, "density": {"method": "It's an input.", "g_per_cm3": 2.45}, "pressure": {"method": "The static pressure at that density, in r²SCAN+rVV10 by our DFT code.", "known_error": "It was within 1.5 GPa of VASP's in 19 films. It depends on the quench, and isn't a prediction of a deposited film's stress.", "gpa": -3.8}, "thermal_conductivity": {"method": "Calculated by the harmonic theory of Allen and Feldman, in r²SCAN+rVV10 without spin, by our plane-wave PAW DFT code. That relaxed the cell's atoms again at its volume, to 0.003 eV/Å, and found its force constants by perturbation theory, at 500 eV and the k-point (¼, ¼, ¼). They were interpolated to 4×4×4 wavevectors, with the long-ranged forces of the Born charges. A mode's diffusivity sums its couplings to the others by the heat flux, and we gave that sum's delta function a Gaussian's standard deviation of 1.5 meV, which is four spacings of the lower half of the modes. The modes have Bose–Einstein statistics, and the structure is frozen at every temperature. Anharmonicity, the long free paths of sound waves, any electrons' heat and a film's interfaces are left out.", "known_error": "It failed its check, and can read far too low. For 17 films of silicon nitride, silicon and carbon at room temperature, it gave a median 0.7 of the measured value, and 0.4 to 1.0 for eight in ten. It told them apart no better than one constant does. Hydrogenated silicon came out at a third of the measured value, and a bulk diamond-like carbon at under a tenth. Three carbon films read 0.8 to 1.5 at room temperature, and 0.4 to 0.9 at 100 K.", "cautions": ["Some of these results are doubtful; see the notes after them."], "at_300_k_w_per_m_k": 0.919, "along_x_y_and_z_at_300_k_w_per_m_k": [0.899, 0.932, 0.925], "by_temperature_w_per_m_k": {"100 K": 0.409, "150 K": 0.612, "200 K": 0.753, "250 K": 0.85, "300 K": 0.919, "400 K": 1.01, "500 K": 1.06, "600 K": 1.09}, "notes_on_the_results": {"cautions": ["In this cell, halving or doubling the Gaussian changes the value at 100 K by 12%."]}}, "dielectric_response": {"method": "Perturbation theory in r²SCAN+rVV10 by our DFT code, on a shifted 2×2×2 mesh, with the ions' part from the harmonic modes at Γ. One soft mode can dominate that part in a cell.", "known_error": "These weren't checked against measurements, and defect levels in a quenched cell's gap can inflate them. In 16 cells the electronic constant was a median 7% above that of a method in VASP, and the static one 11%.", "electronic_dielectric_constant": 6.84, "static_dielectric_constant": 10.8, "mean_born_charges_e": {"N": -2.72, "O": -2.21, "Si": 2.41}}, "notes_on_the_results": {"remarks": ["The cells that count have small voids, as 2% of their volume lies over 2.5 Å from any atom."]}, "run_times": ["r²SCAN+rVV10 relaxation, perturbation theory with a field and Allen–Feldman sums in our DFT code (100 atoms): 822 s on 16 vCPUs (AMD EPYC)."]}